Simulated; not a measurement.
{"material": "amorphous SiO₂/largely crystalline HfO₂ with an oxide layer of 75% Tl and 25% Sc", "family": "dipole layers between amorphous silica and largely crystalline hafnia", "design": {"dopant": "Sc", "codopant": "Tl", "share": 75}, "added_cations_1e14_per_cm2": {"Sc": 1.81, "Tl": 5.44}, "method": "Learned potentials made this structure. NEP89 quenched the two films, and PET-MAD relaxed them, and then, with every mass set to 25 u, melted the middle of the stack at 5000 K, held it at 3200 K for 4.5 ps, cooled it to 1400 K in 9 ps and then to 100 K, and relaxed it. r²SCAN at 500 eV (PAW, Γ point, dipole correction) then relaxed it for up to 12 steps, towards 0.12 eV/Å. Atoms tagged 0 stayed where the potentials put them, and those tagged 2 moved as one body. The undoped stacks' and crystalline oxides' values were calculated beforehand in the DFT code, with the same PAW files. A threshold shift is the vacuum step of a blank, which is the same stack with a layer of HfO₂, less this stack's.", "check_against_measurements": "This method missed its check: for six elements, differences between mean shifts were 0.32 V off, where 0.25 was allowed and predicting no change gives 0.44. That supports a large change's direction, and not its size. The other quantities are unchecked. Measured with Sc alone, in other stacks: −0.05 V for a whole film of its oxide, with fixed charge taken out (Adachi et al., ECS Transactions 11(4), 157, 2007). No measured shift was compared for Tl.", "limits": "There is no silicon channel, gate metal or fixed charge, and the layer was put at the interface by hand. The potentials have no explicit long-range electrostatics. PET-MAD's energies favour large dipoles more than r²SCAN's do, so it probably exaggerates differences between layers. The slab's free faces can set its gap. The melt's height is fixed by an assumed volume for each oxide, which the added thickness mostly repeats.", "note": "This is one small glass. Its step scatters from glass to glass by 0.6 to 1.2 V, depending on the layer, so only the mean of many is a prediction. A state's shares are as the DFT code divides it among the atoms, and another division would give other shares.", "zero_of_the_shifts": "The blank only adds HfO₂ to HfO₂, which should shift nothing, yet its vacuum step lies 0.26 ± 0.05 V from that of the stack with no layer, for an unknown cause. So the zero of these shifts is unsure by about that much, and those from the blank were mostly more negative than the measured ones.", "threshold_shift_of_all_cells_V": {"mean": -1.043, "standard_error": 0.072, "cells": 125, "mean_from_the_stack_with_no_layer": -0.776}, "r2SCAN": {"vacuum_step_hafnia_less_silica_eV": -0.885, "slab_gap_eV": 3.324, "highest_filled_state_shares": {"O": 0.57, "Si": 0.03, "Hf": 0.01, "Tl": 0.39, "Sc": 0.0}, "lowest_empty_state_shares": {"O": 0.29, "Si": 0.02, "Hf": 0.04, "Tl": 0.65, "Sc": 0.01}, "threshold_shift_V": -0.737, "largest_force_left_eV_per_angstrom": 0.087, "dopants": {"Sc": {"effective_coordination_number": 5.25, "oxygen_bond_angstrom": 2.106, "share_of_its_oxygens_on_Si": 0.2, "share_of_its_oxygens_on_Hf": 0.9}, "Tl": {"effective_coordination_number": 3.03, "oxygen_bond_angstrom": 2.598, "share_of_its_oxygens_on_Si": 0.58, "share_of_its_oxygens_on_Hf": 0.58}}, "Si_O_Si_bridges": 44, "oxygens_on_one_Si": 8, "O_O_bonds": 0}, "structure_from_the_learned_potentials": {"cell_angstrom": [10.5, 10.5, 29.0], "elements": "O Si O Si O O O Si Si Si Si O O O O O O O Si O O O O O O O O Si Si O O O Si Si Si Si O O O O O Si O Si Si O O Si O O O Si Si Si O O Si O O O O O O O O O O Si Si O O Si O O O O Hf O Hf O Hf O O O O O O O Hf O O O O Hf O Hf Hf Hf Hf Hf O O O O O O O O Hf Hf O O O O O O O O Hf Hf O O Hf O Hf O O Hf O Hf O Hf O O Hf O Hf O Hf Hf O Hf O O Tl Tl O O Tl O O Sc O Tl Tl Tl O Sc", "tags": "11100011011101111000110011011101001011001111000111100000000100000100000112211211111112122112122122112222121111211122211212222222211211212212112211111111111111", "positions_angstrom": [[10.299, 2.98, 10.052], [1.671, 1.682, 15.127], [5.652, 2.389, 15.605], [8.991, 2.382, 6.428], [5.299, 9.043, 7.327], [9.316, 6.219, 5.342], [0.338, 2.48, 15.644], [9.601, 1.823, 10.901], [4.609, 7.704, 7.91], [0.372, 4.466, 10.382], [5.209, 2.269, 14.012], [1.766, 9.63, 9.468], [9.418, 9.768, 7.689], [8.668, 2.495, 12.04], [6.96, 5.675, 9.836], [1.795, 7.194, 10.823], [4.352, 5.062, 9.634], [3.86, 3.095, 8.215], [1.38, 1.75, 6.787], [6.755, 5.609, 5.334], [1.984, 0.15, 15.674], [4.924, 7.559, 9.52], [10.026, 8.776, 5.341], [5.055, 3.831, 6.075], [5.847, 5.973, 14.338], [0.036, 0.827, 11.679], [8.08, 2.36, 7.782], [5.414, 6.13, 10.172], [7.109, 2.802, 11.805], [9.683, 5.473, 9.753], [10.437, 7.407, 7.539], [6.32, 1.87, 12.87], [5.292, 5.45, 6.008], [2.692, 6.386, 6.359], [2.477, 0.565, 9.38], [8.342, 5.941, 8.968], [5.178, 6.094, 11.799], [6.764, 2.503, 10.217], [0.071, 2.704, 6.7], [8.96, 0.892, 5.723], [1.858, 4.387, 9.734], [1.565, 0.643, 12.124], [0.396, 4.82, 11.943], [1.229, 8.647, 10.645], [9.948, 10.167, 6.191], [8.339, 5.241, 7.527], [8.464, 3.611, 5.509], [7.51, 1.546, 9.069], [8.736, 0.906, 9.897], [6.93, 4.34, 12.307], [2.84, 2.553, 15.886], [4.161, 2.634, 6.693], [5.199, 0.071, 7.842], [8.218, 5.172, 5.908], [0.951, 0.298, 6.188], [2.693, 2.35, 6.021], [10.4, 7.28, 5.909], [2.547, 5.174, 7.452], [3.906, 0.121, 8.82], [10.167, 8.548, 10.069], [8.208, 7.57, 8.808], [5.4, 6.366, 7.375], [3.919, 6.022, 5.324], [6.625, 0.3, 8.549], [1.715, 1.569, 8.35], [2.524, 1.184, 10.903], [4.995, 1.237, 6.716], [9.597, 8.398, 8.539], [3.162, 4.442, 8.78], [3.12, 7.67, 7.253], [1.366, 6.71, 5.507], [5.654, 5.091, 13.04], [5.368, 2.65, 20.116], [1.83, 9.687, 23.671], [1.831, 6.189, 23.676], [5.707, 4.432, 18.013], [4.309, 4.34, 19.574], [1.829, 2.686, 23.672], [6.562, 9.611, 18.106], [0.171, 6.238, 19.84], [4.093, 1.008, 19.567], [8.432, 5.059, 17.713], [2.971, 5.885, 19.082], [8.108, 6.226, 19.936], [4.264, 0.978, 14.156], [4.235, 4.439, 21.662], [7.82, 7.97, 17.943], [9.485, 4.445, 21.661], [2.981, 7.938, 23.247], [5.394, 9.777, 19.797], [0.146, 9.647, 20.05], [9.489, 7.937, 21.662], [0.43, 4.268, 18.052], [2.978, 0.937, 23.244], [6.756, 0.94, 21.858], [1.199, 6.413, 17.997], [0.395, 9.687, 22.142], [5.646, 6.189, 22.146], [3.94, 7.806, 19.432], [9.205, 8.043, 19.545], [9.482, 0.944, 21.659], [1.51, 4.439, 21.857], [9.522, 9.691, 23.61], [9.52, 2.691, 23.612], [5.387, 6.152, 20.043], [9.523, 6.189, 23.618], [1.686, 1.503, 13.483], [0.048, 8.136, 17.987], [1.44, 9.699, 18.456], [9.393, 4.475, 19.513], [6.76, 4.44, 21.856], [2.932, 2.873, 19.37], [0.085, 2.658, 20.003], [5.362, 7.719, 18.07], [4.232, 0.938, 21.662], [7.082, 6.188, 23.675], [4.272, 9.69, 23.62], [0.556, 5.966, 16.154], [4.136, 0.852, 16.235], [8.227, 0.939, 23.244], [2.534, 8.024, 17.854], [4.272, 6.186, 23.615], [8.232, 7.938, 23.246], [1.515, 7.938, 21.856], [2.978, 4.436, 23.246], [7.079, 2.691, 23.673], [6.762, 7.937, 21.858], [5.642, 2.69, 22.146], [7.081, 9.687, 23.672], [9.14, 0.996, 19.456], [5.258, 1.378, 17.927], [5.643, 9.688, 22.147], [0.118, 0.823, 18.099], [8.103, 9.75, 19.726], [0.392, 2.689, 22.143], [5.448, 9.807, 16.372], [8.23, 4.439, 23.245], [1.506, 0.938, 21.855], [6.918, 2.704, 17.465], [0.394, 6.19, 22.146], [2.778, 0.751, 17.983], [6.809, 6.225, 18.433], [4.237, 7.944, 21.665], [4.269, 2.688, 23.614], [8.821, 1.004, 15.083], [9.094, 6.354, 12.309], [8.227, 3.081, 16.045], [1.581, 9.486, 12.093], [0.653, 8.526, 14.952], [2.885, 9.597, 19.854], [4.69, 3.772, 13.468], [1.349, 2.442, 18.242], [8.139, 2.832, 19.199], [3.876, 5.094, 15.811], [5.628, 8.592, 14.119], [2.278, 6.103, 12.749], [7.776, 0.779, 17.722], [9.868, 4.293, 16.299]]}, "structure_after_r2SCAN": {"cell_angstrom": [10.5, 10.5, 29.0], "elements": "O Si O Si O O O Si Si Si Si O O O O O O O Si O O O O O O O O Si Si O O O Si Si Si Si O O O O O Si O Si Si O O Si O O O Si Si Si O O Si O O O O O O O O O O Si Si O O Si O O O O Hf O Hf O Hf O O O O O O O Hf O O O O Hf O Hf Hf Hf Hf Hf O O O O O O O O Hf Hf O O O O O O O O Hf Hf O O Hf O Hf O O Hf O Hf O Hf O O Hf O Hf O Hf Hf O Hf O O Tl Tl O O Tl O O Sc O Tl Tl Tl O Sc", "tags": "11100011011101111000110011011101001011001111000111100000000100000100000112211211111112122112122122112222121111211122211212222222211211212212112211111111111111", "positions_angstrom": [[10.292, 2.959, 10.088], [1.512, 1.511, 14.847], [5.417, 2.088, 15.299], [8.991, 2.382, 6.428], [5.299, 9.043, 7.327], [9.316, 6.219, 5.342], [0.158, 2.18, 15.451], [9.624, 1.734, 10.86], [4.609, 7.704, 7.91], [0.368, 4.452, 10.375], [5.056, 2.088, 13.699], [1.744, 9.615, 9.378], [9.418, 9.768, 7.689], [8.698, 2.325, 12.053], [6.966, 5.657, 9.822], [1.88, 7.17, 10.68], [4.347, 5.06, 9.63], [3.86, 3.095, 8.215], [1.38, 1.75, 6.787], [6.755, 5.609, 5.334], [1.838, -0.076, 15.151], [4.935, 7.547, 9.519], [10.026, 8.776, 5.341], [5.055, 3.831, 6.075], [5.815, 5.765, 14.321], [0.072, 0.646, 11.477], [8.08, 2.36, 7.782], [5.428, 6.11, 10.153], [7.159, 2.708, 11.768], [9.677, 5.449, 9.742], [10.437, 7.407, 7.539], [6.275, 1.719, 12.682], [5.292, 5.45, 6.008], [2.692, 6.386, 6.359], [2.472, 0.542, 9.338], [8.342, 5.941, 8.968], [5.239, 6.017, 11.779], [6.828, 2.526, 10.171], [0.071, 2.704, 6.7], [8.96, 0.892, 5.723], [1.853, 4.358, 9.726], [1.592, 0.585, 12.004], [0.401, 4.852, 11.926], [1.272, 8.611, 10.565], [9.948, 10.167, 6.191], [8.339, 5.241, 7.527], [8.464, 3.611, 5.509], [7.523, 1.534, 9.047], [8.743, 0.862, 9.837], [6.998, 4.229, 12.323], [2.636, 2.293, 15.749], [4.161, 2.634, 6.693], [5.199, 0.071, 7.842], [8.218, 5.172, 5.908], [0.951, 0.298, 6.188], [2.693, 2.35, 6.021], [10.4, 7.28, 5.909], [2.547, 5.174, 7.452], [3.906, 0.121, 8.82], [10.189, 8.506, 10.06], [8.208, 7.57, 8.808], [5.4, 6.366, 7.375], [3.919, 6.022, 5.324], [6.625, 0.3, 8.549], [1.715, 1.569, 8.35], [2.567, 1.16, 10.837], [4.995, 1.237, 6.716], [9.597, 8.398, 8.539], [3.162, 4.442, 8.78], [3.12, 7.67, 7.253], [1.366, 6.71, 5.507], [5.667, 4.947, 12.977], [5.135, 2.288, 19.628], [1.587, 9.316, 23.186], [1.588, 5.818, 23.191], [5.474, 4.069, 17.543], [4.068, 3.971, 19.098], [1.585, 2.316, 23.187], [6.335, 9.27, 17.659], [-0.075, 5.89, 19.372], [3.87, 0.639, 19.101], [8.189, 4.678, 17.248], [2.732, 5.517, 18.609], [7.861, 5.867, 19.446], [4.044, 0.845, 13.717], [3.992, 4.068, 21.177], [7.592, 7.614, 17.454], [9.241, 4.074, 21.176], [2.737, 7.567, 22.762], [5.143, 9.376, 19.338], [-0.125, 9.298, 19.577], [9.245, 7.566, 21.178], [0.197, 3.947, 17.607], [2.734, 0.566, 22.76], [6.512, 0.569, 21.374], [0.963, 6.046, 17.538], [0.151, 9.316, 21.657], [5.402, 5.818, 21.662], [3.716, 7.443, 18.963], [8.96, 7.676, 19.062], [9.238, 0.573, 21.174], [1.267, 4.068, 21.372], [9.278, 9.32, 23.125], [9.276, 2.32, 23.127], [5.148, 5.793, 19.55], [9.28, 5.818, 23.133], [1.559, 1.63, 13.228], [-0.177, 7.778, 17.519], [1.227, 9.317, 18.037], [9.166, 4.1, 19.047], [6.516, 4.069, 21.371], [2.72, 2.484, 18.852], [-0.139, 2.29, 19.513], [5.127, 7.383, 17.586], [3.988, 0.568, 21.177], [6.839, 5.818, 23.19], [4.029, 9.319, 23.135], [0.3, 5.634, 15.688], [3.954, 0.5, 15.794], [7.983, 0.568, 22.759], [2.313, 7.664, 17.379], [4.029, 5.815, 23.13], [7.988, 7.567, 22.761], [1.272, 7.567, 21.371], [2.734, 4.066, 22.761], [6.835, 2.32, 23.188], [6.519, 7.566, 21.373], [5.398, 2.319, 21.661], [6.838, 9.316, 23.188], [8.951, 0.619, 18.979], [5.112, 0.905, 17.51], [5.4, 9.317, 21.662], [-0.061, 0.442, 17.623], [7.849, 9.389, 19.24], [0.149, 2.318, 21.658], [5.262, 9.465, 15.846], [7.986, 4.068, 22.76], [1.263, 0.567, 21.37], [6.716, 2.348, 17.036], [0.151, 5.819, 21.661], [2.609, 0.298, 17.511], [6.574, 5.874, 17.94], [3.994, 7.573, 21.18], [4.025, 2.317, 23.129], [8.73, 0.555, 14.878], [9.078, 6.325, 12.333], [8.004, 2.693, 15.594], [1.668, 9.43, 12.011], [0.576, 8.272, 14.603], [2.627, 9.206, 19.444], [4.639, 3.641, 13.223], [1.145, 2.103, 17.682], [7.922, 2.455, 18.759], [3.677, 4.943, 15.565], [5.819, 8.353, 13.761], [2.351, 6.1, 12.624], [7.61, 0.411, 17.234], [9.61, 3.98, 15.858]]}, "run_times": ["melt and quench of 2 cells with the learned potential PET-MAD, 64 runs (158 atoms): 2,250 to 5,019 s each on 4 vCPUs (AMD EPYC, Intel Xeon).", "r²SCAN relaxation, 125 runs (158 atoms): 89 to 966 s each on 16 vCPUs (AMD EPYC, Intel Xeon).", "HSE06 single point, 4 runs (158 atoms): 521 to 695 s each on 16 vCPUs (AMD EPYC, Intel Xeon)."]}